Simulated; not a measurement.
{"formula": "Li3Cr2HfS6", "space_group": "C2/m", "property": "orbital make-up of the electronic states", "method": {"name": "r²SCAN, with Löwdin's projections of the states", "program": "our DFT code", "known_error": "In our tests on 61 crystals, our DFT code and VASP agreed within 0.05 eV on a centre and 1 point on a share nine times in ten, but another choice of orbitals often changes a share by 10 to 60% of itself, and typically moves a centre by 0.1 eV, or by 0.3 for an early metal's d and 0.7 for a metal's p."}, "notes": ["Our DFT code projects the states on free atoms' orbitals, made orthogonal by Löwdin's method, and our own script averages over energy, so counts and shares are approximate.", "A shell's centre is the mean energy of the middle 80% of its filled states, over all its element's atoms, and its marks are the means around their 10% and 90% points. Its count includes its share of the bonds, so a formally empty shell has one too.", "Energies are from the Fermi level, and states are counted down to −17 eV. A shell may have gaps between its marks, so its centre is a mean and needn't be a level. Weight in a distant band can pull a mark far out, and the centre too.", "Densities of states are of both spins, and are converged to about 5%, except beside narrow peaks and in dips. Those at the Fermi level are averaged over about 0.1 eV, so beside a steep edge they take in its tail.", "The rest of the states lies in shells that aren't named, such as most elements' outer s, or in no orbital, as between the atoms. Most metals' empty p shells aren't projected on, so their neighbours' counts and shares take in part of that weight.", "These states are calculated without spin–orbit coupling, which would split Hf 5d.", "The remaining notes are on the crystal's structure and ground state.", "Without a U, r²SCAN can turn an insulating sulfide or selenide with moments into a metal, as r²SCAN did GaV₄S₈ in our tests, though most such metals had no gap in HSE06 either.", "r²SCAN can give a metal moments that are too large, or that the real one lacks, and can choose the wrong order.", "r²SCAN puts the magnetic metals Cr, Fe and Co too low in energy beside many of their compounds, so this crystal's energy above the hull may be too high."], "values": {"filled_shells": {"Cr 3d": {"electrons_per_atom": 4.7, "centre_eV": -3.14, "lower_mark_eV": -6.0, "upper_mark_eV": -1.4}, "Hf 5d": {"electrons_per_atom": 2.6, "centre_eV": null, "lower_mark_eV": null, "upper_mark_eV": -3.2}, "S 3p": {"electrons_per_atom": 4.9, "centre_eV": -4.35, "lower_mark_eV": -6.1, "upper_mark_eV": -2.5}}, "states_at_the_fermi_level_per_eV_per_atom": 0.42, "mean_states_per_eV_per_atom_in_ranges_from_the_fermi_level": {"−1.5 to 0 eV": 0.055, "−0.3 to 0 eV": 0.28, "0 to 0.3 eV": 0.34, "0 to 1.5 eV": 0.4}, "shares_at_the_fermi_level_percent": {"Cr 3d": 57, "S 3p": 28, "Hf 5d": 7, "the rest": 9}, "states_at_the_fermi_level_per_eV_per_atom_of_its_element": {"Cr 3d": 1.44, "Hf 5d": 0.33, "S 3p": 0.23}}, "structure": {"cell": {"a": 6.166, "b": 10.801, "c": 6.38, "beta": 108.37}, "sites": [["Li", "2a", 0, 0, 0], ["Li", "4g", 0, 0.3328, 0], ["Cr", "4h", 0, 0.1676, 0.5], ["Hf", "2d", 0, 0.5, 0.5], ["S", "4i", 0.2405, 0, 0.7354], ["S", "8j", 0.2477, 0.1684, 0.267]], "relaxed_in": "r²SCAN", "starting_structure": "a calculated one from the Alexandria database"}, "ground_state": {"method": "r²SCAN", "program": "our DFT code", "energy_above_hull_meV_per_atom": 33, "magnetic_order": "antiferromagnetic"}, "notes_on_the_results": {"notes": ["Part of Hf 5d lies far down, among the s bands, which pull its lower mark down to −13.7 eV, and can pull its centre too, which comes out at −5.78 eV, so neither is given as a value.", "Within 1.5 eV of the Fermi level the density of states, per eV and atom and averaged over about 0.1 eV, is highest (0.49) at +0.90 eV. Unaveraged, it is under 0.002, as in a gap or a very light band, from about −1.72 to −0.22 eV.", "The remaining notes are on the crystal's structure and ground state.", "The ground state's Fermi level lies about 0.2 eV above a gap of about 1.5 eV, with 2 electrons between them for every 24 atoms."]}, "run_times": {"this_property": ["Our DFT code, r²SCAN single point with density of states (24 atoms, 144 k-points, 726-point k-mesh for the density of states, spin-polarised): 5.2 min on 16 vCPUs (Intel Xeon)."]}}